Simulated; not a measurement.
{"property": "formation energy and charge levels of a defect in a 2D semiconductor or insulator", "host": "monolayer HfS₂ (1T)", "formula": "HfS2", "defect": "an adatom of Cs", "symbol": "Cs_ad", "series": ["Adatoms on monolayer HfS₂, with what is put in changing", "Monolayers with Cs as an adatom, with the host changing"], "method": "Plane-wave PAW DFT in our DFT code, on a free-standing monolayer that repeats only in its plane, with no symmetry and no vibrations. r²SCAN+rVV10 made 64 rough relaxations in a cell of 36 sites at one k-point, from different sites, remade bonds, random moves and net spins, and from the lowest neutral shapes among 120 relaxations in a learned potential. The search had no starts from the learned potential PET-MAD. In 3,051 other cases its starts gave a neutral form over 0.1 eV (4% of a typical gap) below the other first starts' in 1.0%, and such a form of another defect in 2.4%. That test covered only neutral states. r²SCAN+rVV10 relaxed the lowest few at each charge in the main cell of 108 sites at Γ, and HSE06, which has no dispersion here, relaxed the lowest few of those, and each charge's shape at the next. r²SCAN+rVV10 also tried HSE06's lowest. rev-vdW-DF2 relaxed only r²SCAN+rVV10's lowest, or failing that HSE06's. Each of these three functionals has its own lattice, which is held. Forces were brought under 0.025 eV/Å. The charges from −2 to +2 were tried. The screened hybrid is a single point on HSE06's structure. It is r²SCAN with a share of exact exchange that follows the sheet's calculated screening, from 10% at short range to 100% at long range. Spin–orbit coupling is only in the values that name it, which are single points with any moment along the normal. Each listed charge's lowest state in the main cell was tested by our DFT code's search for lower electronic states. A charged cell is corrected to a lone defect by our own form of the dielectric-slab correction (after Komsa and others, Phys. Rev. X 4, 031044), with r²SCAN+rVV10's static polarisabilities and the far atoms' potentials.", "lab_check_and_known_error": "This kind missed its lab check for levels, sites and ionisation energies, and passed it for the type of doping. The levels were measured by tunnelling in Mo and W dichalcogenides on substrates, while these sheets are free, and are themselves uncertain by 0.1 to 0.35 eV. With spin–orbit shifts added, HSE06's one-electron levels missed 21 measured depths by 0.30 eV on average (14% of the gap, against a mark of 10%), mostly by being shallower, and ordered 87% of clearly different pairs rightly. Its charge transition levels missed 12 by 0.29 eV (15%), the screened hybrid's by 0.27 (14%), and both ordered only 55% rightly. HSE06 had the measured type of doping in 24 of 26 cases, and the site, shape or spin in 10 of 14, some of them measured on thicker crystals, and two hosts' ionisation energies missed by 3% on average. Before doubtful measurements were set aside those were 25 of 29, 10 of 15 and, for three hosts, 6%. No formation energy was checked against a measurement. In r²SCAN+rVV10, and mostly in Mo and W dichalcogenides, a cell about twice as large moved formation energies and levels by 0.02 eV on average (under 1% of the mean energy or gap), though a shallow carrier's can move by 0.2. In that functional VASP repeated 49 formation energies to 0.02 eV on average (0.7% of their mean size), and 99 levels to under 0.01 eV (0.3% of the gap). In 59 cases from across this kind, a search with three times the starts found an HSE06 state that was over 0.1 eV lower (4% of a typical gap) at 10 of 195 charges, by up to 0.85 eV, though at none in a Mo or W dichalcogenide.", "definitions": "A defect counts as named while its guests stay near their sites and no other atom leaves its own by most of a bond. Other defects of the same atoms, such as swaps, weren't searched in full. Charge transition levels are thermodynamic, between the lowest shapes and spins found at each charge, and include the weakly screened energy of charging a sheet in vacuum. Of the band gaps, only the screened hybrid's and G₀W₀'s have that energy too, so a level just beyond another method's edge (a negative depth) can be inside a free sheet's gap. The screened hybrid's depths can be a few tenths of an eV too large, as its gap is mostly wider than G₀W₀'s and lacks spin–orbit coupling. A substrate or a dielectric would narrow the gap, and make donors and acceptors shallower. A carrier spreads over the cell if its mean weight on the outer half of the atoms is over 60% of that on all. A charge that is only such a carrier isn't counted, and a method that doesn't hold a charge has no value for its levels. A defect that is positive at mid-gap acts as a donor, and one that is negative as an acceptor, while a neutral one may still be a deep trap. There two charges are given where a level lies within 0.1 eV, and a neutral defect's spread carrier counts as given up. The screening length is 2π times the in-plane polarisability. One-electron levels are Kohn–Sham eigenvalues above that method's valence band, aligned by the far atoms with no charge correction. They're among the ten bands on either side of the last filled one, less those that spread over the cell. Without spin or spin–orbit coupling each holds two electrons. HSE06's solid reservoirs have r²SCAN+rVV10's cells, which are scaled to its own minimum unless they hold layers, chains or molecules. In a limit that is rich in one of the host's elements, the monolayer sets the other's, and no further compound is considered. A method in which the monolayer is unstable against its elements has no such limits. Heights count from the bent sheet, and nearest atoms are in Å from the defect's middle, with z along the normal. Moments are Hirshfeld's. A small v is a vacancy.", "notes": ["At the charge +2, r²SCAN+rVV10 didn't hold a further hole at the defect.", "At the charge -1, r²SCAN+rVV10 didn't hold a further electron at the defect.", "At the charge -2, r²SCAN+rVV10 didn't hold a further electron at the defect."], "host_values": {"lattice_constants_Å": {"HSE06": [3.649], "r²SCAN+rVV10": [3.633], "rev-vdW-DF2": [3.629]}, "bonds_in_HSE06_Å": {"Hf–S": [2.55]}, "band_gap_eV": {"HSE06": 2.18, "screened hybrid": 3.05, "r²SCAN+rVV10": 1.63, "rev-vdW-DF2": 1.22, "r²SCAN+rVV10 with spin–orbit coupling": 1.56, "G₀W₀ from r²SCAN, on HSE06's structure": 3.04}, "valence_band_from_the_vacuum_eV": {"HSE06": -7.06, "screened hybrid": -7.5, "r²SCAN+rVV10": -6.71, "rev-vdW-DF2": -6.52, "r²SCAN+rVV10 with spin–orbit coupling": -6.64}, "static_screening_length_in_r²SCAN+rVV10_Å": 101.8, "carriers_trapped_by_the_perfect_sheet": {"about": "In the same cells and methods, the sheet with no defect was searched for a pair of holes or of electrons that traps itself, from joined atoms and broken bonds, and in HSE06 for a single carrier, from a few distortions. A positive depth means that they are lower trapped than in the band, and a negative one that the state is metastable. No barrier to trapping was calculated, and none of this was checked against a measurement.", "states": [{"carriers": "two holes", "structure_in_HSE06": "Of the host's atoms, these have drawn together: S–S from 3.65 to 2.09 Å. Of the host's atoms, these have drawn apart: Hf–S from 2.55 to 3.66 Å (×2). The sheet bends by 0.2 Å across the cell.", "transition": "(+2/0)", "above_the_valence_band_eV": {"HSE06": -0.27, "screened hybrid": 0.06, "r²SCAN+rVV10": -0.7}}]}, "formation_energy_eV_per_formula_unit": {"HSE06": -5.32, "r²SCAN+rVV10": -5.21, "rev-vdW-DF2": -4.72}}, "formation_energy_when_neutral_eV": {"caution": "Some of these results are doubtful; see the notes after them.", "from bcc Cs": {"HSE06": -1.96, "r²SCAN+rVV10": -2.33, "rev-vdW-DF2": -2.25}, "notes_on_the_results": {"caution": ["A carrier spreads over the cell, so this value depends on the cell's size. In r²SCAN+rVV10 it moves by +0.06 eV from Γ to the zone's boundary."]}}, "energy_released_as_the_free_neutral_atom_joins_the_sheet_eV": {"HSE06": 2.63, "r²SCAN+rVV10": 3.1, "rev-vdW-DF2": 2.95}, "charge_with_the_Fermi_level_at_mid_gap": {"HSE06": "+1", "screened hybrid": "+1", "r²SCAN+rVV10": "+1", "rev-vdW-DF2": "+1"}, "charges_stable_within_the_gap": {"HSE06": [1, 0], "screened hybrid": [1, 0]}, "charge_transition_levels": [{"transition": "(+1/0)", "caution": "Some of these results are doubtful; see the notes after them.", "from_the_vacuum_eV": {"HSE06": -5.14, "screened hybrid": -5.11, "r²SCAN+rVV10": -5.31, "rev-vdW-DF2": -5.51, "r²SCAN+rVV10 with spin–orbit coupling": -5.3}, "above_the_valence_band_eV": {"HSE06": 1.92, "screened hybrid": 2.38, "r²SCAN+rVV10": 1.4, "rev-vdW-DF2": 1.0, "r²SCAN+rVV10 with spin–orbit coupling": 1.34}, "below_the_conduction_band_eV": {"HSE06": 0.26, "screened hybrid": 0.67, "r²SCAN+rVV10": 0.22, "rev-vdW-DF2": 0.22, "r²SCAN+rVV10 with spin–orbit coupling": 0.22}, "notes_on_the_results": {"caution": ["A carrier spreads over the cell, so this is a shallow, band-like level whose depth is mostly set by the cell's size, above all in the screened hybrid. In r²SCAN+rVV10 it moves by +0.05 eV from Γ to the zone's boundary."]}}], "agreement_of_the_methods": "HSE06, r²SCAN+rVV10 and rev-vdW-DF2 agree on the sign of the formation energy from the elements, and span 0.37 eV, or 16% of the largest. HSE06, screened hybrid, r²SCAN+rVV10 and rev-vdW-DF2 agree on its charge at mid-gap. From the vacuum, the 4 functionals' (+1/0) levels span 0.40 eV, or 18% of HSE06's gap.", "states": [{"charge": 1, "method": "HSE06", "net_spin_μB": 0, "structure": "One Cs lies 2.88 Å beyond the sheet's outer plane of atoms, in line with a site of S on the sheet's far side along the normal, with 3 S at 3.56 Å and 3 Hf at 4.85 Å.", "Bader_charges_e": ["Cs +0.93"], "one_electron_levels_in_the_gap_eV": {"HSE06": [], "r²SCAN+rVV10 with spin–orbit coupling": []}, "charge_correction_eV": 0.83, "nearest_atoms": ["Cs 0.00 0.00 4.27", "S -1.81 1.05 1.39", "S 1.81 1.05 1.39", "S 0.00 -2.09 1.39", "Hf 0.00 2.12 -0.09", "Hf 1.84 -1.06 -0.09", "Hf -1.84 -1.06 -0.09"], "next_states_found": [{"higher_by_eV": {"HSE06": 0.02}, "net_spin_μB": 0, "structure": "One Cs lies 2.92 Å beyond the sheet's outer plane of atoms, in line with a site of Hf along the normal, with 3 S at 3.59 Å and 1 Hf at 4.44 Å."}]}, {"charge": 0, "method": "HSE06", "net_spin_μB": 1, "structure": "One Cs lies 2.74 Å beyond the sheet's outer plane of atoms, in line with a site of S on the sheet's far side along the normal, with 3 S at 3.44 Å and 3 Hf at 4.72 Å.", "Bader_charges_e": ["Cs +0.91"], "electrons_spread_over_the_cell": 1, "one_electron_levels_in_the_gap_eV": {"HSE06": [], "r²SCAN+rVV10 with spin–orbit coupling": []}, "nearest_atoms": ["Cs 0.00 0.00 4.10", "S 1.81 1.05 1.37", "S 0.00 -2.09 1.37", "S -1.82 1.05 1.36", "Hf -1.85 -1.06 -0.11", "Hf 1.84 -1.06 -0.12", "Hf 0.00 2.13 -0.12"], "next_states_found": [{"higher_by_eV": {"HSE06": 0.02}, "net_spin_μB": 1, "structure": "One Cs lies 2.76 Å beyond the sheet's outer plane of atoms, in line with a site of Hf along the normal, with 3 S at 3.46 Å and 1 Hf at 4.31 Å."}]}], "lowest_neutral_shapes_of_the_search": [{"method": "r²SCAN+rVV10, roughly, in the small cell", "above_the_lowest_eV": 0.0, "net_spin_μB": 1, "structure": "One Cs lies 2.64 Å beyond the sheet's outer plane of atoms, in line with a site of S on the sheet's far side along the normal, with 3 S at 3.37 Å and 3 Hf at 4.62 and 4.64 (×2) Å."}, {"method": "r²SCAN+rVV10, roughly, in the small cell", "above_the_lowest_eV": 0.03, "net_spin_μB": 1, "structure": "One Cs lies 2.68 Å beyond the sheet's outer plane of atoms, in line with a site of Hf along the normal, with 3 S at 3.37, 3.39 and 3.41 Å and 1 Hf at 4.23 Å."}], "run_times": ["r²SCAN+rVV10 single point in our DFT code (36 atoms): 14 s on 4 vCPUs (AMD EPYC).", "r²SCAN+rVV10 rough relaxations of the search, up to eight in turn, in our DFT code, 13 runs (37 atoms): 57 to 13,046 s each on 4 vCPUs (AMD EPYC 9755).", "relaxations with a learned potential, and not DFT (37 atoms): 2 s on one shared H100.", "r²SCAN+rVV10 single point in our DFT code, 4 runs (108 to 109 atoms): 43 to 207 s each on 16 vCPUs (AMD EPYC, AMD EPYC 9755).", "r²SCAN+rVV10 relaxation in our DFT code, 9 runs (109 atoms): 178 to 1,836 s each on 16 vCPUs (AMD EPYC 9755, Intel Xeon 6975P-C).", "HSE06 single point in our DFT code (108 atoms): 17 s on one H200.", "HSE06 relaxation in our DFT code, 4 runs (109 atoms): 16 to 23 s each on one H100.", "HSE06 search for a lower electronic state in our DFT code, 4 runs (109 atoms): 43 to 69 s each on one H100.", "r²SCAN+rVV10 search for a lower electronic state in our DFT code, 4 runs (109 atoms): 436 to 528 s each on 16 vCPUs (AMD EPYC 9755).", "screened hybrid single point in our DFT code (108 atoms): 38 s on one H200.", "screened hybrid single point with a search for a lower electronic state in our DFT code, 2 runs (109 atoms): 48 to 171 s each on one H100.", "rev-vdW-DF2 single point in our DFT code (108 atoms): 30 s on 16 vCPUs (AMD EPYC).", "rev-vdW-DF2 relaxation with a search for a lower electronic state in our DFT code, 2 runs (109 atoms): 99 to 266 s each on 16 vCPUs (AMD EPYC 9755).", "r²SCAN+rVV10 spin–orbit single point in our DFT code (108 atoms): 22 s on one H100.", "r²SCAN+rVV10 spin–orbit single point with a search for a lower electronic state in our DFT code, 2 runs (109 atoms): 36 to 42 s each on one H100."]}